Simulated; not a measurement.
{"formula": "Ca2Fe2Ge2C", "space_group": "C2/m", "property": "relaxed structure and formation energy", "method": {"name": "r²SCAN", "program": "dft", "known_error": "On magnetic metals in our tests, it missed measured formation enthalpies by 0.08 eV per atom and volumes by 2% on average. Its competing phases and elements may have used any of our builds. Put on one zero, their energies agreed within 0.13 meV per atom in nine of ten, but about one magnetic run in fifty ended in another state."}, "notes": ["A learned potential took the relaxation's first steps, and DFT finished it. No distortion of lower symmetry was looked for, except any that an order of spins or orbitals brings, so the crystal may be unstable against one.", "The hull is built from a list of measured and predicted phases of these elements, in the same method. Most of those were relaxed by a learned potential and then loosely by DFT, which in a few left the potential's cell as it was.", "In our tests the cohesive energies of 22 transition metals missed by 0.4 eV per atom on average, and a compound carries its elements' errors in proportion.", "The states at the Fermi level are averaged over about 0.1 eV.", "Our list of phases has no other structure of this formula, so none was compared.", "r²SCAN puts the magnetic metals Cr, Fe and Co too low in energy beside many of their compounds, so one that has been made can seem unstable, most of all where that element is among its competing phases. In our tests, the formation energies of CoSb, Co₂P, Zr₂Co, HfCo₂, FeGe, FeSi and Cr₃Si lay about 0.1 to 0.2 eV per atom above measured ones, but those of Pt's alloys with Cr or Fe (CrPt₃, FePt, FePt₃ and Fe₃Pt) lay about as far below.", "r²SCAN can give a metal moments that are too large, or that the real one lacks, and can choose the wrong order."], "values": {"formation_energy_eV_per_atom": -0.33, "energy_above_hull_meV_per_atom": 103, "cohesive_energy_eV_per_atom": 4.45, "band_gap_eV": 0.0, "states_at_fermi_level_per_eV_per_atom": 0.21, "unenhanced_sommerfeld_coefficient_mJ_per_K2_per_mol_of_atoms": 0.49, "density_g_per_cm3": 4.83, "volume_Å3_per_atom": 17.15, "magnetic_order": "antiferromagnetic", "kind_of_order_is_decided_in_this_method": true, "net_moment_μB_per_formula_unit": 0.0, "dimensions_of_bonding": 3, "is_polar": false, "nearest_neighbours_Å": {"Fe–C": 1.79, "Fe–Ge": 2.42, "Ca–C": 2.65}, "neighbours": {"Ca": "2 C at 2.65 Å (100° apart), 5 Ge (1 at 3.06, 2 at 3.14 and 2 at 3.17 Å) and 6 Fe at 3.09 to 3.38 Å [1 more Ge at 3.64 Å]", "Fe": "1 C at 1.79 Å, 3 Ge at 2.42 Å, 2 Fe at 3.00 Å and 6 Ca at 3.09 to 3.38 Å", "Ge": "3 Fe at 2.42 Å, 1 Ge at 2.73 Å and 5 Ca (1 at 3.06, 2 at 3.14 and 2 at 3.17 Å) [1 more Ca at 3.64 Å]", "C": "2 Fe at 1.79 Å (180° apart) and 4 Ca at 2.65 Å [CFe₂Ca₄ octahedron, uneven bonds, angles 80 to 100°]"}, "shortest_distances_of_other_pairs_Å": {"Ca–Ca": 3.42}, "lowest_mixture_of_other_formulas": [{"formula": "CaGe", "space_group": "Cmcm", "share_of_atoms": 0.571, "formation_energy_eV_per_atom": -0.757, "structure_is_from": "the Materials Project"}, {"formula": "Fe", "share_of_atoms": 0.286}, {"formula": "C", "share_of_atoms": 0.143}], "energy_above_that_mixture_meV_per_atom": 103}, "structure": {"cell": {"a": 10.911, "b": 4.056, "c": 7.076, "beta": 129.92}, "sites": [["Ca", "4i", 0.4361, 0, 0.7075], ["Fe", "4i", 0.1942, 0, 0.0863], ["Ge", "4i", 0.1562, 0, 0.7098], ["C", "2a", 0, 0, 0]], "relaxed_in": "r²SCAN", "before_relaxation": {"source": "a calculated one, made by putting other elements into a structure from the Materials Project or the Crystallography Open Database and relaxing it with the learned potential PET-OMat", "space_group": "C2/m", "cell": {"a": 10.778, "b": 4.047, "c": 7.017, "beta": 129.24}, "sites": [["Ca", "4i", 0.4397, 0, 0.7066], ["Fe", "4i", 0.1931, 0, 0.0861], ["Ge", "4i", 0.1679, 0, 0.7257], ["C", "2a", 0, 0, 0]]}}, "notes_on_the_results": {"notes": ["The formation energy is relative to fcc Ca, ferromagnetic bcc Fe, diamond Ge and graphite.", "It has no gap, as the valence and conduction bands overlap, by at least 0.40 eV."]}, "run_times": {"relaxation_and_ground_state": ["The learned potential PET-OMat, first guess at the structure, which DFT may not use (7 atoms): 10 s on 4 vCPUs (AMD EPYC).", "r²SCAN single point, 14 runs (7 atoms): from 10 s (288 k-points, light settings) to 38 s (320 k-points, spin-polarised, light settings) on 4 vCPUs (AMD EPYC), summing to 4.9 min.", "r²SCAN single point, 20 runs (spin-polarised): from 7 s (14 atoms, 120 k-points, light settings) to 25 s (7 atoms, 720 k-points) on 16 vCPUs (AMD EPYC), summing to 4.3 min.", "r²SCAN relaxation, 6 runs (7 atoms, spin-polarised): from 17 s (360 k-points, 5 steps) to 26 s (360 k-points, 8 steps) on 16 vCPUs (AMD EPYC), summing to 2.2 min.", "r²SCAN single point with band energies, 3 runs (7 atoms, 720 k-points, spin-polarised): from 22 s (bands at 30 k-points) to 31 s (bands at 505 k-points) on 16 vCPUs (AMD EPYC), summing to 77 s.", "Together these used 2.4 vCPU-hours."]}}